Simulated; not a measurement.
{"formula": "GaTi3VSe8", "space_group": "R3m", "property": "band gap", "method": {"name": "HSE06, without phonons or spin–orbit coupling", "program": "dft", "known_error": "In our tests on 44 magnetic insulators of 3d metals, HSE06 missed the measured gap, mostly an edge of absorption, by 0.7 eV on average, and was usually too wide."}, "notes": ["The least direct gap is taken within one spin.", "HSE06's band edges were sought on its k-mesh, at points where the ground state's bands lie at or near their edges, and where its own levels pointed to a narrower gap. So a place that symmetry doesn't fix is usually taken from those bands, and is only rough.", "HSE06 can open a false gap in a magnetic chalcogenide, pnictide or intermetallic compound of V, Cr, Fe, Co or Ni that is really a metal, or make a real gap far too wide: in one of our tests three times the measured one.", "Coordinates of k are in the reciprocal axes of the conventional cell.", "The remaining notes are on the crystal's structure and ground state.", "r²SCAN can give a metal moments that are too large, or that the real one lacks, and can choose the wrong order."], "caution": "Some of these results are doubtful; see the notes after them.", "values": {"band_gap_eV": 0.48, "gap_type": "indirect", "valence_top_at": "near k = (0.08, 0.5, 0.83)", "conduction_bottom_at": "Γ", "least_direct_gap_eV": 0.78, "least_direct_gap_at": "zone-boundary point k = (0, 0.5, 1)"}, "structure": {"cell": {"a": 7.385, "c": 18.069}, "sites": [["Ga", "3a", 0, 0, 0], ["Ti", "9b", 0.1484, 0.8516, 0.4616], ["V", "3a", 0, 0, 0.6036], ["Se", "3a", 0, 0, 0.3698], ["Se", "3a", 0, 0, 0.8649], ["Se", "9b", 0.1517, 0.8483, 0.705], ["Se", "9b", 0.1603, 0.8397, 0.2019]], "relaxed_in": "r²SCAN", "starting_structure": "a guess, made by putting other elements into another crystal's structure, and relaxing or resizing it with learned potentials"}, "ground_state": {"method": "r²SCAN", "program": "dft", "energy_above_hull_meV_per_atom": 0, "band_gap_eV": 0.0, "magnetic_order": "ferromagnetic", "kind_of_order_is_decided_in_this_method": false}, "notes_on_the_results": {"notes": ["Both edges belong to the minority spin.", "HSE06's state is the lower of two that were found with the d or f orbitals filled differently, by 3 meV per atom.", "The remaining notes are on the crystal's structure and ground state.", "The magnetic order is undecided, since the lowest states are too close to rank with confidence.", "The V ions lie on a symmetry axis and, by a rough count from the net moment, may have their d level partly filled. Uniform strains that split it led to no clearly lower state, but no run started from a Jahn–Teller distortion that alternates from ion to ion. So r²SCAN could have missed a gap that needs such a distortion, or an order of the orbitals or charges.", "The ground state's bands, in r²SCAN, touch or overlap only slightly, and that functional can close a real gap."]}, "run_times": {"this_property": ["HSE06 single point with band energies (13 atoms, 4×4×4 k-mesh, bands at 2 k-points, spin-polarised): 2.3 min on 16 vCPUs (AMD EPYC).", "HSE06 single point with band energies, 2 runs (13 atoms, 4×4×4 k-mesh, spin-polarised): 2.1 min (bands at 7 k-points) and 2.3 min (bands at 2 k-points) on 32 vCPUs (AMD EPYC).", "PBEsol+U single point, 5 runs (13 atoms, 2×2×2 k-mesh, spin-polarised): 13 to 37 s each on 4 vCPUs (AMD EPYC), summing to 1.8 min.", "PBEsol+U search for the lowest filling of the orbitals (13 atoms, 2×2×2 k-mesh, spin-polarised, light settings): 6.8 min on 4 vCPUs (AMD EPYC).", "PBEsol+U single point (13 atoms, 2×2×2 k-mesh, spin-polarised): 13 s on 4 vCPUs (AMD EPYC).", "Together these used 3.6 vCPU-hours."]}}